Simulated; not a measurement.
{"formula": "Ag8Al2Sn", "space_group": "C2/m", "property": "optical response and colour of a metal", "method": {"name": "r²SCAN", "program": "dft", "known_error": "In our tests on 21 metals, its reflectance near 633 nm missed the measured one by 4 percentage points in the median, but by 19 to 28 in copper, TiN and AuAl₂, and in an earlier test by 38 in VN."}, "notes": ["The spectrum is that of independent particles, without local fields or spin–orbit coupling. The free electrons' damping isn't calculated, but taken as 0.1 eV. The transitions between bands are smeared by 0.1 eV, and their lifetimes, which would smooth peaks and dips, are left out.", "A reflectance is a flat surface's at normal incidence, and the colour is that of its mirror reflection in daylight. They and ε are means over polarisations. The film is free-standing and has that mean ε, and the sunlight is AM1.5G. The sphere is far smaller than the wavelength, and a value for a range is a mean over photon energy.", "r²SCAN puts the filled d bands of Ag too high, so any transitions from them begin too low, in a true metal by some tenths of an eV.", "The lowest plasmon is taken as the first energy at which ε₁ rises through zero with an ε₂ under 2, or under 5 if that zero is sharp.", "The remaining notes are on the crystal's structure and ground state.", "r²SCAN puts grey tin, the reference for Sn, about 0.1 eV per atom too far below white tin, the metal (against the real difference in Mehl et al., arXiv:2010.07168). So a metal's formation energy can be about 0.1 eV too high for each Sn atom, as our fit to measured intermetallics also finds, with a wide scatter. That changes its energy above the hull only where elemental Sn is a competing phase."], "structure": {"cell": {"a": 14.636, "b": 4.172, "c": 6.532, "beta": 106.44}, "sites": [["Ag", "4i", 0.0988, 0, 0.4639], ["Ag", "4i", 0.1836, 0, 0.9192], ["Ag", "4i", 0.3534, 0, 0.7906], ["Ag", "4i", 0.4516, 0, 0.2748], ["Al", "4i", 0.2762, 0, 0.3575], ["Sn", "2a", 0, 0, 0]], "relaxed_in": "r²SCAN", "starting_structure": "a calculated one from the Alexandria database"}, "values": {"unscreened_plasma_energy_of_free_electrons_eV": 7.06, "least_unscreened_plasma_energy_over_polarisations_eV": 6.92, "polarisation_of_plasmon_and_onset": "none, as they are those of the mean ε", "lowest_plasmon_eV": null, "interband_onset_eV": null, "reflectance_percent": {"450 nm": 66, "550 nm": 68, "633 nm": 72, "650 nm": 72}, "permittivity_at_633_nm": {"ε1": -14, "ε2": 14}, "interband_ε2": {"0.5 eV": 70, "0.75 eV": 42, "1 eV": 26, "1.25 eV": 21, "1.5 eV": 15, "2 eV": 13, "3 eV": 8.0, "5 eV": 3.8}, "plasmonic_quality_−ε1/ε2_at_633_nm": 0.98, "colour_CIELAB": {"L*": 86, "a*": 1, "b*": 2, "C*": 3}, "sunlight_absorbed_by_an_opaque_piece_percent": 23, "daylight_through_a_10_nm_film_percent": 28, "width_of_hyperbolic_range_eV": 0.0, "absorption_of_a_small_sphere_in_water_um2_per_um3": {"400 to 700 nm": 18, "700 to 1350 nm": 2.9}, "mean_interband_ε2_from_800_to_2500_nm": 31}, "ground_state": {"method": "r²SCAN", "program": "dft", "energy_above_hull_meV_per_atom": 51, "magnetic_order": "none"}, "notes_on_the_results": {"notes": ["The free electrons' plasma energy is 7.06 eV (7.3 nearly perpendicular to the ab plane, 7.0 along b and 6.9 at 3° from a). The mean ε₁ first rises through zero at 9.01 eV, but with an ε₂ of 2.0 that is too damped to count as a plasmon. With such a loss a zero counts only if its width is under a fifth of its energy, and this one's width is more than that energy. The mean ε has no plasmon up to 22 eV.", "The mean ε₂ of the transitions between bands is already over 1 at 0.3 eV, the lowest energy that is looked at, so no onset is given.", "At 633 nm, depending on the polarisation, the reflectance runs from 70 to 75%, a contrast of 5 points.", "The absorption of a small sphere of it in water has no strong, clear peak between 0.5 and 5 eV, but rises to 118 μm² per μm³ by 5 eV. The sphere's plasmon needs ε₁ near −3.5 and a small ε₂."]}, "run_times": {"this_property": ["r²SCAN single point with independent-particle optics (11 atoms, 360 k-points, 180-point k-mesh for the optics, 145 bands, k·p interpolation between the k-points): 54 s on 16 vCPUs (AMD EPYC)."]}}